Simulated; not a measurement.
{"formula": "BiTaO4", "space_group": "Pnna", "property": "point defect", "of": {"defect": "Cr on Ta's site"}, "method": {"name": "r²SCAN supercell at one k-point, searched from several starting structures in PBEsol, relaxed in VASP, given its energies by single points in our DFT code, corrected for its size, and set against HSE06's band edges", "program": "VASP 6.6.1 for the supercells' structures, with our DFT code for their energies, our DFT code for the band edges and the permittivity, and pydefect 0.10.1 for the correction", "known_error": "Twenty-nine levels of Ti to Cu, nearly all in tetrahedral semiconductors, were 0.2 eV from measured ones on average, but both in gaps of over 3.5 eV were 0.8 too high; formation energies were 0.5 eV off for Schottky and Frenkel pairs, nearly all in halides, and a like calculation of neutral oxygen vacancies was 0.8 eV off. All those tests but the oxygen vacancies' had VASP's energies for the supercells, and not our DFT code's. The cells weren't relaxed again in our DFT code, which would usually change the energies only slightly. A capture's relaxation and emission peak are more sensitive to that."}, "notes": ["Charges from +1 to −3 were calculated, in a supercell of 96 atoms whose images lie 11.3 Å apart. There, at one mean-value k-point, away from Γ, VASP relaxed 28 defect structures with PBEsol, and then, with r²SCAN, the best at each charge that the defect held. A relaxation stops, often at its first step in the second functional, once it is predicted to gain under 4 meV more in the first or 8 meV in the second, and that gain is counted. One that runs out of steps may have up to 50 meV left. The size correction (after Kumagai and Oba) uses a static permittivity of 30 to 112 by axis.", "Only the nearest neighbours are listed, so longer bonds may be left out. In such a compound of Bi and Ta, HSE06's gap may be too wide as well as too narrow, and the levels' depths err with it. The edges' error also passes into the formation energies of charged states, and of those with a shallow or localised carrier.", "The remaining notes are on the crystal's structure and ground state.", "With spin–orbit coupling a gap in r²SCAN is usually too narrow, so it needn't be nearer the real one than the gap without."], "caution": "Some of these results are doubtful; see the notes after them.", "values": {"host_band_gap_eV": 4.45, "stable_charges": [1, 0, -1, -2], "transition_levels": [{"charges": "+1/0", "above_valence_band_eV": 1.53, "below_conduction_band_eV": 2.92}, {"charges": "0/-1", "above_valence_band_eV": 1.91, "below_conduction_band_eV": 2.54}, {"charges": "-1/-2", "above_valence_band_eV": 2.17, "below_conduction_band_eV": 2.28}], "formation_energy_with_fermi_level_at_valence_band_top_eV": {"+1": -0.17, "0": 1.37, "-1": 3.28, "-2": 5.45}, "formation_energy_with_fermi_level_in_mid_gap_eV": 1.0, "growth_for_these_energies": {"favours_the_defect": "most", "chemical_potentials_from_elements_at_0_K_eV": {"Cr": -4.44, "Ta": -8.41}, "in_equilibrium_with": ["O₂ gas at 1000 K and 1 bar", "solid Cr₂O₃ from the Materials Project", "solid Bi₆Cr₂O₁₅ from the Materials Project"]}, "unpaired_electrons": {"+1": 0, "0": 1, "-1": 2, "-2": 3}, "capture_of_a_carrier": {"charge_before": -1, "captures": "electron", "zero_phonon_line_eV": 2.28, "relaxation_energy_eV": 1.14, "mean_phonon_energy_meV": 73, "huang_rhys_factor": 15.5, "classical_barrier_to_nonradiative_capture_eV": 0.29, "emission_peak_if_radiative_eV": 1.14, "emission_width_at_300_K_eV": 0.72}}, "structure": {"cell": {"a": 5.66, "b": 11.801, "c": 4.985}, "sites": [["Bi", "4c", 0.25, 0, 0.2209], ["Ta", "4d", 0.6361, 0.25, 0.25], ["O", "8e", 0.0849, 0.0977, 0.9123], ["O", "8e", 0.1435, 0.6959, 0.0058]], "relaxed_in": "r²SCAN", "starting_structure": "a measured one from the Crystallography Open Database"}, "ground_state": {"method": "r²SCAN", "program": "our DFT code", "energy_above_hull_meV_per_atom": 0, "magnetic_order": "none"}, "notes_on_the_results": {"notes": ["Aligned by the mean electrostatic potential, HSE06's valence-band top lies 0.67 eV below r²SCAN's, and its conduction-band bottom 0.28 eV above r²SCAN's, whose gap is 3.50 eV with the supercell's settings. These values leave out spin–orbit coupling, which narrows the ground state's gap by 0.27 eV. Unless it is said below, a deep level stays put while those edges move, so its depth changes by that edge's shift.", "The formation energies and levels are from single points in our DFT code with r²SCAN, at the same k-point, on the structures that VASP relaxed: the perfect cell's and the defect's at charges of +1, 0, −1, −2 and −3. The elements' energies are our DFT code's too, as the chemical potentials are. The structures, the spins, the orbitals that decide which states count and the relaxation that follows a capture are VASP's. So are r²SCAN's own gap and band edges above, and the energy by which the perfect crystal traps a carrier, which therefore compares only roughly with the energies here.", "At a charge of +1, it has 6 O at 1.65 to 2.10 Å, where Ta had 6 O at 1.89 to 2.10 Å. At a charge of 0, with one unpaired electron and 80% of the atoms' spin on one Cr, it has 6 O at 1.65 to 2.09 Å, where Ta had 6 O at 1.89 to 2.10 Å. At a charge of −1, with two unpaired electrons and 89% of the atoms' spin on one Cr, it has 6 O at 1.80 to 2.05 Å, where Ta had 6 O at 1.89 to 2.10 Å. At a charge of −2, with three unpaired electrons and 95% of the atoms' spin on one Cr, it has 6 O at 1.97 to 2.02 Å, where Ta had 6 O at 1.89 to 2.10 Å.", "At a charge of −1 the defect can capture an electron from the conduction-band bottom, which frees 2.28 eV. The atoms then move, by 3.0 amu^½ Å in mass-weighted distance, and give 1.14 eV to phonons, so the emission peaks at 1.14 eV. Of that relaxation, 0.29 eV is the correction for the cell's size, mostly for the ions' polarisation beyond it. The motion and its forces are only those within the cell. By the forces that set off that motion, the phonons' mean energy is 73 meV, and so the Huang–Rhys factor is 16. That makes the band 0.68 eV wide at half its height in the cold, and 0.72 eV at 300 K. The two states' parabolas cross 0.29 eV up, which is the classical barrier to capture without light. Any error in HSE06's gap passes into these energies. Stiff modes rule the phonons' mean energy, so the Huang–Rhys factor is a lower bound. This isn't the light of a transition within Cr's own d or f shells, which wasn't calculated. The electron is taken from its band's edge, though by this method it first traps itself in this crystal, by 0.37 eV, which would lower the zero-phonon line by as much. In our tests in GaN, this method's emission peaks were 0.15 to 0.9 eV too low.", "At a charge of −1 at least one starting structure didn't settle, or rearranged the whole cell, and is left out. Where Cr has a partly filled d or f shell, its levels are less sure, since r²SCAN misplaces such a shell.", "With the Fermi level at the valence-band top, the formation energy is 12.42 eV at a charge of −3. By these runs that charge is never stable, and in a larger cell the defect may not keep it.", "O₂ is taken as no richer than at 1000 K and 1 bar, and all else is at 0 K. With the Fermi level less than 0.17 eV above the valence-band top, or less than 1.73 eV below the conduction-band bottom, its energy is below zero, so it would form until it had pushed the Fermi level back.", "The remaining notes are on the crystal's structure and ground state.", "Without spin–orbit coupling, a wide gap in r²SCAN of an oxide of Bi is typically within about 10% of the measured edge of absorption."]}, "run_times": {"this_property": ["Our DFT code, r²SCAN single point, 7 runs: from 12 s (24 atoms, 24 k-points) to 3.6 min (96 atoms, 1 k-point, spin-polarised, charged cell) on 4 vCPUs, summing to 13 min.", "Our DFT code, HSE06 single point with band energies (24 atoms, 18 k-points, bands at 3 k-points): 68 s on 16 vCPUs (AMD EPYC).", "Our DFT code, r²SCAN single point with band energies (24 atoms, 64 k-points, bands at 4 k-points): 22 s on 4 vCPUs (AMD EPYC).", "Our DFT code, r²SCAN DFPT Γ-point phonons, permittivity and Born charges with their ground state (24 atoms, 24 k-points, further k-points of its own for the field's response): 68 s on 16 vCPUs (AMD EPYC).", "Our DFT code, r²SCAN DFPT Γ-point phonons with their ground state (24 atoms, 120 k-points): 2.3 min on 16 vCPUs (AMD EPYC).", "pydefect, finite-size charge corrections, 28 runs: 2 to 5 s each on 4 vCPUs, summing to 87 s.", "Its runs, timed or not, include those on the perfect crystal, and any on an element, but not those behind its hull of competing phases."]}}